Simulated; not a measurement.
{"formula": "In8SbAs7", "space_group": "F-43m", "property": "dilute substitutional solute", "of": {"solute": "V"}, "method": {"name": "r²SCAN+rVV10 supercell, relaxed in a fixed cell and corrected for its strain", "program": "dft", "known_error": "In pure non-magnetic metals, plain r²SCAN missed 22 measured heats of solution by 0.13 eV on average and up to 0.5, 32 changes of volume by 0.6 Å³ and up to 3.8, with transition metals' the worst, and 18 bindings with a vacancy by 0.07 eV and up to 0.2, and all three heats at saturation were 0.3 to 0.7 eV too high; no compound was checked."}, "notes": ["One atom of V took the place of one of In or As or Sb in a supercell of 64 atoms that repeats every 12.3 Å, and the atoms were relaxed in the fixed cell. Each of five unlike sites was calculated.", "No site between the atoms was calculated. Each relaxation kept its starting symmetry, so a lower form with less would have been missed. Zero-point motion and the entropy of vibrations are left out.", "An element's sites are numbered in the order in which the structure lists them.", "The values leave out spin–orbit coupling."], "caution": "Some of these results are doubtful; see the notes after them.", "structure": {"cell": {"a": 12.278}, "sites": [["In", "16e", 0.1295, 0.1295, 0.1295], ["In", "16e", 0.6247, 0.6247, 0.6247], ["Sb", "4a", 0, 0, 0], ["As", "4b", 0.5, 0.5, 0.5], ["As", "24g", 0.5005, 0.25, 0.25]], "relaxed_in": "r²SCAN+rVV10", "starting_structure": "an ordered model of a disordered alloy, made by putting other elements into a structure from the Materials Project or the Crystallography Open Database and relaxing it with the learned potential PET-OMat"}, "values": {"replaces": "In", "site": ["In", "16e", 0.1295, 0.1295, 0.1295], "heat_of_solution_from_its_element_eV": 0.23, "chemical_potential_of_the_replaced_atom_for_that_heat_from_its_element_eV": -0.4, "heat_of_solution_at_saturation_eV": 1.25, "change_of_volume_Å3_per_solute_atom": -11.8, "solute_moment_μB": 1.8}, "ground_state": {"method": "r²SCAN+rVV10", "program": "dft", "energy_above_hull_meV_per_atom": 12, "magnetic_order": "none"}, "notes_on_the_results": {"notes": ["Its heat of solution on In1 is 0.23 eV, counted from bcc V (space group Im-3m). That is for the growth of the host that favours the solute most, with a chemical potential, counted from the element at 0 K, of −0.40 eV for In, in equilibrium with elemental Sb and solid InAs from the Materials Project. It would be 0.32 eV on In2, 3.74 eV on As2, 3.81 eV on Sb and 3.89 eV on As1, in the growth that favours each. So those differences aren't site preferences. In a growth in which the host is poorest in In, the V prefers the site of In1 to that of As2 by 3.91 eV. In a growth in which the host is poorest in As, the V prefers the site of In1 to that of As2 by 3.11 eV. In a growth in which the host is poorest in Sb, the V prefers the site of In1 to that of As2 by 3.11 eV. At saturation the heat on In1 is 1.25 eV, with chemical potentials, counted from the elements at 0 K, of −0.62 eV for V and 0.00 eV for In, in equilibrium with solid InSb from the Materials Project and solid VAs from the Materials Project. The higher that is, the less dissolves.", "Relaxing moves the nearest atoms: 3 As by 0.13 Å inwards on average; 1 Sb by 0.21 Å inwards. By the cell's stress and the host's bulk modulus, each atom of V would shrink the crystal by 11.8 Å³, or 41% of a mean atom's volume. The V has a moment of 1.84 μB. A real solute's may fluctuate or be screened, which this calculation can't show, and its size and heat depend on it. The cell has a net moment of 2.00 μB, along the solute's.", "Only the neutral solute was calculated. The host's bands only touch or overlap slightly, so the real crystal may have a gap, and a charged solute may then cost less.", "The remaining notes are on the crystal's structure and ground state.", "The ground state's bands, in r²SCAN+rVV10, touch or overlap only slightly, and that functional can close a real gap."]}, "run_times": {"this_property": ["Choice of a supercell: 2 s on 16 vCPUs (AMD EPYC).", "r²SCAN+rVV10 single point, 13 runs: from 17 s (16 atoms, 500 k-points) to 12 min (64 atoms, 5×5×5 k-mesh, spin-polarised) on 16 vCPUs (AMD EPYC), summing to 43 min.", "r²SCAN+rVV10 relaxation in a fixed cell, 15 runs (64 atoms, 3×3×3 k-mesh): from 40 s (4 steps) to 7.0 min (spin-polarised, 6 steps) on 16 vCPUs, summing to 35 min.", "Together these used 21 vCPU-hours.", "Its runs, timed or not, include those on the perfect crystal, but not any shared ones behind its elements' energies and its competing phases."]}}